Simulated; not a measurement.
{"step": "CH3CH2CH2CH3* → CH3CH2CH2CH2* + H*", "face": "Rh(211)", "about": "Part of a network of reactions for the thermal atomic layer deposition of Rh on itself. The slab was cut from the crystal at rev-vdW-DF2's lattice (a = 3.811 Å), and is 8.4 Å thick, with its lowest 50% of atoms held. It has (111) terraces three atoms wide, between (100) steps. In rev-vdW-DF2's tests of this slab with Cl, CO and an adatom, a finer k-mesh than the energies' moved an energy of adsorption by up to 0.02 eV (1.3%), a wider cell (where the site was the same) by 0.006 eV (0.4%), and more held layers by 0.03 eV (1.7%), where the percentages are of those energies' mean size. The clean slab has no moment in rev-vdW-DF2, but r²SCAN+rVV10 has a magnetic state that is 2 meV an atom lower, which isn't used.", "method": "Plane-wave PAW DFT in our DFT code. rev-vdW-DF2 made the structures and vibrations, from starts that learned potentials proposed, and r²SCAN+rVV10, optB88-vdW and RPBE are single points on those structures. optB88-vdW is close kin to rev-vdW-DF2, so their agreement shows little, and RPBE has no dispersion, so it binds large fragments too weakly. A star marks what is adsorbed. Each fragment is alone in its cell on a clean face, where a film that grows is crowded and rough. Energies are electronic, with no zero-point energy unless they say so. The slab is Rh72, with its lowest 36 atoms held, in a cell of 1.07 nm² by 27.5 Å, with a dipole correction. Its k-mesh is 2×2 shifted for structures and 3×3 for energies, which are extrapolated from a Gaussian smearing of 0.2 eV. Each energy had a search for lower electronic states. rev-vdW-DF2's also tested for a magnet, and the other methods have spin only where it found one. Wavenumbers are with the slab held still, so by the reduced mass the stretch of a bond to one of its atoms is too low, by up to about half where that atom is much the lighter. Reactants and products are each at their lowest found, and apart, from runs that aren't among those timed here. Free molecules and solids were relaxed in rev-vdW-DF2 too, in cells and meshes of their own, and each method has one cutoff for them and the slab. Atoms count as bonded within 1.22 times the sum of their covalent radii plus 0.1 Å, and hollows of different stacking aren't told apart.", "search": "The learned potential PET-MAD began 18 scans and 40 guesses with the bonds half made, and refined the lowest, which it also tried at 24 other places. Another learned potential climbed from 32 copies of the lowest tops. DFT tried 4 of the lowest paths, and a lower one may exist. Moves between sites and conformers are taken to be faster than the step. One calculator jumped between all these structures, which is the likely cause of any warning on its trajectory's energy.", "known_errors": ["Against 15 barriers of small molecules on Ru, Rh, Ir and NiAl, derived from measurements (three are those of functionals that match molecular beams, one of them RPBE), the mean absolute error was 0.41 eV (46% of the mean size) in rev-vdW-DF2, 0.50 (55%) in r²SCAN+rVV10, 0.35 (39%) in optB88-vdW and 0.16 (18%) in RPBE. On average rev-vdW-DF2 put the 7 from the gas 0.56 eV (77%) too low, the 5 splittings on the surface 0.29 eV (31%) too low and the 3 recombinations 0.28 eV (22%) too high. In rev-vdW-DF2, 29 differences between them of over 0.2 eV (0.87 on average) were 58% off, and 86% had the right sign. So rev-vdW-DF2 missed our pass mark (0.2 eV and 25%, with differences under 50% off and 85% right in sign). RPBE met it. Trends between faces are barely tested. No measured case had a halogen, a precursor or a large ligand, or was on Mo or a silicide.", "A random 162 steps were searched again on PET-MAD alone, about three times as hard and from another seed. In rev-vdW-DF2 its top was over 0.1 eV lower (about 14% of a typical barrier) in 24, and that much higher in 11. Only 10 of the lower ones were converged saddles that lead to the products, and those were at most 0.5 eV lower.", "As a test of the program alone, VASP made r²SCAN+rVV10 single points on the same structures for 1099 steps of smaller fragments without spin. Its barriers differed from our DFT code's by a mean 0.004 eV (0.6% of their mean size), and by at most 0.03."], "outcome": "The top is a saddle that was converged on DFT's forces, with a negative curvature along its mode. DFT relaxations from its two sides gave the structures before and after it. Those could stop at 0.05 eV/Å, so either may be a shelf and no true minimum.", "top_above_the_reactants_eV": {"rev-vdW-DF2": 0.52, "r²SCAN+rVV10": 0.46, "optB88-vdW": 0.63, "RPBE": 0.77, "range": "0.31 eV, 52% of their mean size (0.17 eV without RPBE)"}, "top_above_the_free_molecule_eV": {"rev-vdW-DF2": -0.14, "r²SCAN+rVV10": -0.37, "optB88-vdW": -0.13, "RPBE": 1.07, "range": "1.44 eV, 337% of their mean size (0.24 eV without RPBE)", "signs": "differ, but only by RPBE's"}, "reaction_energy_eV": {"rev-vdW-DF2": -0.22, "r²SCAN+rVV10": -0.35, "optB88-vdW": -0.11, "RPBE": -0.07, "range": "0.28 eV, 149% of their mean size (0.24 eV without RPBE)", "signs": "agree"}, "rates": {"about": "By transition-state theory, at kT/h over the highest in free energy of the top and the two sides, with no tunnelling, diffusion or count of equivalent paths. Where two fragments meet, a constant is per site, and is to be multiplied by both coverages. The adsorbate's atoms vibrate harmonically on a rigid slab, with imaginary modes and those under 50 cm⁻¹ raised to that, which understates the entropy of what is loosely bound.", "°C": [200, 300, 400], "forward": {"rev-vdW-DF2_zero_point_change_to_the_top_eV": -0.15, "rev-vdW-DF2_prefactor_over_the_top_at_300_°C_per_s": "7.4e+11", "log10_rate_constant_per_s": {"rev-vdW-DF2": [7.9, 8.6, 9.1], "r²SCAN+rVV10": [8.5, 9.1, 9.6], "optB88-vdW": [6.7, 7.6, 8.3], "RPBE": [5.2, 6.4, 7.3], "range": [3.3, 2.7, 2.3], "range_without_RPBE": [1.8, 1.5, 1.3]}}, "backward": {"rev-vdW-DF2_zero_point_change_to_the_top_eV": -0.03, "rev-vdW-DF2_prefactor_over_the_top_at_300_°C_per_s": "6.0e+12", "log10_rate_constant_per_s": {"rev-vdW-DF2": [5.1, 6.5, 7.5], "r²SCAN+rVV10": [4.4, 5.9, 6.9], "optB88-vdW": [5.1, 6.5, 7.4], "RPBE": [4.1, 5.7, 6.8], "range": [1.0, 0.8, 0.7], "range_without_RPBE": [0.7, 0.6, 0.6]}}, "from_the_gas": {"about": "Of an ideal gas that is trapped at every collision, and then either leaves or takes this step, on 15 sites a nm².", "collisions_per_site_and_s_at_10_Pa": [11000.0, 9600.0, 8900.0], "log10_chance_per_collision": {"rev-vdW-DF2": [-0.7, -1.1, -1.4], "r²SCAN+rVV10": [0.0, 0.0, -0.2], "optB88-vdW": [-0.8, -1.2, -1.4], "RPBE": [-13.4, -11.6, -10.4], "range": [13.4, 11.6, 10.2], "range_without_RPBE": [0.8, 1.2, 1.2]}}}, "in_rev-vdW-DF2": {"apart": {"CH3CH2CH2CH3*": "no bond to the slab", "CH3CH2CH2CH2*": "C to 2 Rh; H to 1 Rh", "H*": "H to 2 Rh"}, "along_the_path": {"before": {"eV_against_the_top_on_the_structures_mesh": -0.51, "parting_C1–H2_Å": 1.13, "bonded": "no bond to the slab"}, "top": {"eV_against_the_top_on_the_structures_mesh": 0.0, "parting_C1–H2_Å": 1.56, "bonded": "C to 1 Rh; H to 2 Rh"}, "after": {"eV_against_the_top_on_the_structures_mesh": -0.42, "parting_C1–H2_Å": 2.62, "bonded": "C to 1 Rh; H to 2 Rh; H to 1 Rh"}}, "at_the_top": {"bonds_to_the_slab_Å": {"C1–Rh(s)": [2.18], "H2–Rh(s)": [1.72, 1.93]}, "own_bonds_Å": {"C1–C5": 1.52, "C5–C8": 1.52, "C8–C11": 1.52}, "bader_charge_e": -0.01, "bader_charges_e": {"C1": -0.14, "C5": 0.04, "C8": 0.05, "C11": 0.02}, "work_function_eV": {"clean": 5.15, "with_it": 4.51}, "d_band_centre_of_the_bonded_atoms_when_clean_eV": -1.73, "largest_move_of_a_slab_atom_Å": 0.09, "wavenumbers_cm-1": "825i 30 64 83 115 124 203 241 264 346 435 556 676 716 817 862 975 1005 1020 1047 1113 1143 1194 1236 1262 1316 1351 1358 1367 1383 1434 1438 1471 2556 2720 2870 2909 2914 2932 2977 2987 2996", "structure_Å": "C1 0.00 0.00 1.94; H2 0.40 0.36 0.48; H3 -0.39 -0.95 2.35; H4 1.07 0.06 2.19; C5 -0.78 1.22 2.40; H6 -1.70 1.37 1.77; H7 -1.19 1.02 3.41; C8 0.01 2.52 2.41; H9 0.87 2.42 3.08; H10 0.45 2.67 1.39; C11 -0.84 3.73 2.77; H12 -1.66 3.86 2.04; H13 -1.28 3.63 3.77; H14 -0.24 4.65 2.76; Rh(s) -0.64 -0.96 0.09; Rh(s) 0.79 0.79 -1.37"}}, "notes": ["In RPBE the reactant lies above the free molecule at this structure, so that method's rates here mean little.", "No barrier was sought between the gas and its adsorbed state."], "run_times": ["a search for a fragment's poses with the learned potential PET-MAD (86 atoms): 1,152 s on 16 vCPUs (Intel Xeon).", "a search for a step's saddles with the learned potential PET-MAD (86 atoms): 1,506 s on 16 vCPUs (Intel Xeon).", "rev-vdW-DF2 search for a saddle and its ends in our DFT code, with the learned potential PET-MAD choosing the steps, 2 runs (86 atoms): 2,065 s each on 16 vCPUs (Intel Xeon).", "rev-vdW-DF2 relaxation of a slab in our DFT code (72 atoms): 34 s on 16 vCPUs (AMD EPYC).", "rev-vdW-DF2 single point on a slab in our DFT code, with a search for lower electronic states, 3 runs (72 to 86 atoms): 21 to 466 s each on 16 vCPUs (AMD EPYC).", "r²SCAN+rVV10 single point on a slab in our DFT code, with a search for lower electronic states, 2 runs (72 to 86 atoms): 139 to 304 s each on 16 vCPUs (AMD EPYC, Intel Xeon).", "optB88-vdW single point on a slab in our DFT code, with a search for lower electronic states, 2 runs (72 to 86 atoms): 38 to 216 s each on 16 vCPUs (AMD EPYC, Intel Xeon).", "RPBE single point on a slab in our DFT code, with a search for lower electronic states, 2 runs (72 to 86 atoms): 29 to 158 s each on 16 vCPUs (AMD EPYC, Intel Xeon).", "searches for saddles and their ends with a learned potential, and not DFT (86 atoms): 32 s on one shared H100.", "rev-vdW-DF2 force constants of an adsorbate by finite differences in our DFT code, 3 runs (86 atoms): 496 to 2,224 s each on 16 vCPUs (AMD EPYC, Intel Xeon)."]}